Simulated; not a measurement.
{"material": "amorphous Ge₂₈Te₄₇S₂₅", "family": "selector and phase-change alloys", "design": {"base": "Te", "second": "Ge", "second_percent": 28, "third": "S", "third_percent": 25, "fourth": null, "fourth_percent": 0}, "nominal_atomic_percent": {"Ge": 28.0, "S": 25.0, "Te": 47.0}, "method": "One cell of this glass, which learned potentials quenched from the melt and DFT then relaxed. One cell's values scatter about the glass's. The melts were cooled under a load, which was chosen to bring six trial glasses near their measured densities. So fast a quench leaves more disorder than a real glass has, and the composition may really crystallise or unmix. VASP then calculated the cells in r²SCAN+rVV10 at one k-point, without spin. A cell counts as relaxed if no force is over 0.15 eV/Å. A learned potential proposes how the ions follow a strain or a field, and directions in which it slides are pinned. That can leave one cell's modulus a fifth too high. The moduli are Voigt's averages, an upper bound. Neighbours are counted within 0.4 Å of the sum of their covalent radii but not across four-membered rings, and their means are over the atoms. The mean bond length averages each kind of bond's median. The formation energy is from the elements' crystals and molecules, whose runs had their own cutoff and k-meshes, with no correction. The electrons' responses are plain r²SCAN's. The spectrum is of independent electrons on a finer mesh, with the empty bands raised by HSE06's shift. Tauc's line is fitted where α is 100,000 to 400,000 per cm. The index is at 1550 nm, from that spectrum alone. The index leaves out the defects' absorption, below the Tauc gap or under 0.25 eV in r²SCAN. A nearly gapless cell's index can be a fifth from the others'.", "check_against_measurements": {"summary": "Against measurements on chalcogenide films and glasses, this method's mean error, and its root-mean-square error in a change, were: density 3% low and 4% (32 cases, and 1 with no value); Young's modulus 14% low and 20% (32 cases); index 7% high and 11% (18 cases); dielectric constant κ 4% high and 24% (8 cases, and 2 with no value); Tauc gap 22% low and 29% (27 cases). Over amorphous materials of all sorts, they were 1% high and 2% for 50 bond lengths, and 1% high and 13% for 53 coordination numbers. Between like materials the Tauc gap did no better than predicting no change. There were too few cases to judge dielectric constant κ. No formation energy or thermal conductivity was compared.", "properties": {"density": {"bar": "met", "least_change_taken_as_resolved": "10%"}, "Young's modulus": {"bar": "missed, with an error in a change of 20%, against a bar of 13% and 44% for predicting no change", "least_change_taken_as_resolved": "22%"}, "refractive index": {"bar": "missed, with an error in a change of 11%, against a bar of 3.5% and 22% for predicting no change", "least_change_taken_as_resolved": "13%"}, "mean bond length": {"bar": "missed, with an error in a change of 2.7% among films, against a bar of 2% and 22% for predicting no change", "least_change_taken_as_resolved": "4%"}, "mean coordination number": {"bar": "missed, with an error in a change of 13% (15% among films), against a bar of 10% and 69% for predicting no change", "least_change_taken_as_resolved": "17%"}}, "failed": {"Tauc gap, between like materials": "an error in a change of 29%, against a bar of 9% and 24% for predicting no change"}}, "atoms_in_the_cell": {"Ge": 28, "S": 25, "Te": 47}, "density_g_per_cm3": 4.683, "youngs_modulus_gpa": 21.672, "mean_coordination": 2.58, "mean_bond_length_angstrom": 2.508, "formation_energy_ev_per_atom": -0.077, "bulk_modulus_gpa": 15.542, "shear_modulus_gpa": 8.548, "failures": [], "structure_from_the_learned_potential": {"cubic_cell_side_angstrom": 14.613, "positions_angstrom": {"Ge": [[1.615, 1.041, 7.529], [13.104, 1.894, 12.194], [11.817, 9.095, 9.302], [7.905, 11.494, 12.557], [13.126, 11.409, 5.535], [1.786, 10.723, 13.768], [6.155, 6.743, 9.167], [0.925, 7.244, 0.935], [1.626, 11.584, 2.258], [14.494, 3.935, 14.556], [8.156, 5.345, 11.886], [8.35, 1.078, 1.243], [1.568, 1.44, 10.821], [3.83, 2.254, 7.781], [2.588, 0.656, 4.307], [9.22, 1.225, 12.43], [8.804, 6.034, 4.198], [8.31, 14.375, 10.599], [8.089, 13.458, 3.212], [13.399, 6.248, 7.647], [13.777, 2.925, 8.949], [10.758, 12.062, 10.658], [7.402, 10.544, 1.191], [9.555, 8.704, 13.762], [13.383, 11.042, 8.979], [12.619, 7.954, 4.309], [6.223, 7.775, 2.934], [5.709, 13.377, 5.915]], "S": [[6.897, 12.622, 10.918], [7.51, 1.53, 13.84], [9.553, 9.923, 1.051], [1.562, 14.066, 5.885], [1.046, 3.472, 10.019], [9.938, 10.271, 9.614], [13.154, 4.045, 12.749], [6.729, 0.562, 2.671], [7.878, 9.269, 12.366], [9.542, 13.794, 1.51], [10.094, 13.781, 9.42], [6.749, 12.09, 14.349], [8.259, 6.499, 9.959], [14.273, 2.064, 6.98], [12.537, 1.473, 10.094], [12.975, 12.165, 10.872], [12.298, 4.572, 8.691], [3.225, 10.562, 0.803], [13.808, 5.83, 0.912], [12.424, 12.364, 7.417], [6.304, 8.658, 0.859], [6.981, 11.477, 3.176], [0.459, 0.967, 12.698], [9.993, 12.225, 12.764], [1.182, 14.414, 9.374]], "Te": [[11.261, 7.697, 7.191], [7.154, 1.455, 9.023], [5.002, 14.402, 8.354], [4.051, 1.753, 11.497], [12.044, 9.139, 13.16], [5.816, 5.406, 12.975], [11.077, 10.362, 4.263], [4.39, 2.285, 5.155], [7.668, 11.809, 6.815], [1.303, 2.71, 3.274], [11.218, 3.215, 5.947], [4.33, 5.576, 10.666], [9.489, 6.1, 14.005], [12.394, 11.716, 1.994], [8.072, 8.501, 4.638], [6.773, 5.257, 2.71], [10.918, 1.478, 3.84], [2.458, 4.144, 14.022], [13.742, 13.308, 3.812], [3.63, 8.784, 11.2], [14.49, 9.009, 2.441], [0.337, 7.09, 9.541], [2.481, 5.244, 6.236], [2.851, 11.489, 11.497], [3.828, 8.45, 3.66], [0.41, 9.672, 6.006], [13.77, 2.045, 1.61], [0.187, 12.563, 0.103], [8.716, 4.381, 6.277], [5.838, 5.777, 6.804], [3.132, 1.386, 0.858], [9.546, 3.324, 10.927], [14.411, 5.586, 5.359], [4.048, 14.368, 13.331], [11.936, 7.264, 11.196], [9.197, 13.735, 5.556], [1.266, 10.976, 8.329], [5.769, 9.37, 9.359], [3.682, 11.589, 6.027], [2.576, 7.422, 7.914], [11.47, 0.515, 13.621], [3.542, 13.672, 2.519], [9.76, 3.121, 1.939], [3.078, 5.93, 1.598], [0.996, 8.292, 13.1], [4.871, 9.092, 6.256], [11.061, 6.191, 2.894]]}}, "structure_relaxed_by_dft": {"cubic_cell_side_angstrom": 14.63, "positions_angstrom": {"Ge": [[1.67, 1.1, 7.54], [13.136, 1.855, 12.163], [11.805, 9.115, 9.272], [7.873, 11.502, 12.569], [13.146, 11.467, 5.487], [1.911, 10.713, 13.827], [6.206, 6.777, 9.255], [0.947, 7.259, 0.88], [1.721, 11.577, 2.358], [14.438, 3.905, 14.565], [8.2, 5.336, 11.939], [8.376, 0.989, 1.294], [1.616, 1.491, 10.856], [3.87, 2.323, 7.767], [2.542, 0.69, 4.278], [9.268, 1.195, 12.479], [8.837, 5.93, 4.157], [8.31, 14.391, 10.672], [8.042, 13.349, 3.216], [13.39, 6.329, 7.628], [13.84, 2.995, 8.98], [10.74, 12.072, 10.658], [7.385, 10.487, 1.16], [9.552, 8.72, 13.732], [13.4, 11.045, 8.942], [12.538, 8.066, 4.214], [6.24, 7.718, 2.922], [5.741, 13.416, 5.912]], "S": [[6.857, 12.661, 10.947], [7.551, 1.454, 13.901], [9.558, 9.955, 0.994], [1.559, 14.135, 5.899], [1.064, 3.545, 10.109], [9.914, 10.255, 9.664], [13.117, 4.005, 12.735], [6.71, 0.456, 2.679], [7.829, 9.269, 12.377], [9.561, 13.709, 1.574], [10.047, 13.789, 9.413], [6.704, 12.061, 14.373], [8.315, 6.505, 10.005], [14.379, 2.209, 6.987], [12.584, 1.476, 10.047], [12.953, 12.184, 10.845], [12.351, 4.646, 8.738], [3.266, 10.441, 0.902], [13.81, 5.863, 0.798], [12.367, 12.35, 7.377], [6.314, 8.576, 0.832], [6.931, 11.372, 3.168], [0.479, 0.95, 12.71], [9.961, 12.258, 12.772], [1.195, 14.499, 9.385]], "Te": [[11.194, 7.694, 7.163], [7.187, 1.555, 9.142], [5.074, 14.478, 8.359], [4.1, 1.725, 11.558], [12.051, 9.136, 13.145], [5.888, 5.505, 13.031], [11.066, 10.483, 4.216], [4.342, 2.335, 5.139], [7.558, 11.699, 6.852], [1.115, 2.698, 3.355], [11.167, 3.157, 6.067], [4.413, 5.519, 10.713], [9.564, 6.112, 14.031], [12.574, 11.797, 1.862], [8.182, 8.417, 4.518], [6.76, 5.178, 2.702], [10.823, 1.384, 4.003], [2.422, 4.072, 14.049], [13.791, 13.388, 3.756], [3.655, 8.862, 11.172], [14.351, 9.051, 2.295], [0.36, 7.244, 9.46], [2.4, 5.227, 6.242], [2.98, 11.574, 11.588], [3.871, 8.441, 3.692], [0.377, 9.668, 6.044], [13.667, 2.053, 1.632], [0.336, 12.612, 0.181], [8.633, 4.297, 6.254], [5.817, 5.906, 6.857], [3.128, 1.441, 0.931], [9.518, 3.297, 10.916], [14.431, 5.803, 5.3], [4.02, 14.391, 13.444], [12.003, 7.266, 11.169], [9.117, 13.646, 5.583], [1.273, 11.135, 8.225], [5.836, 9.428, 9.394], [3.644, 11.65, 6.011], [2.67, 7.408, 7.881], [11.52, 0.467, 13.623], [3.565, 13.677, 2.554], [9.784, 3.033, 2.02], [3.085, 5.902, 1.522], [1.034, 8.351, 13.062], [4.936, 9.226, 6.292], [11.156, 6.02, 2.976]]}}, "run_times": ["melt and quench on a learned NEP in LAMMPS, and an anneal on PET-MAD-S 1.6, 6 runs (100 atoms): 782 to 1,679 s each on 4 vCPUs (AMD EPYC, Intel Xeon).", "r²SCAN+rVV10 relaxation in VASP, 6 runs (100 atoms): 668 to 4,033 s each on 16 vCPUs (AMD EPYC).", "r²SCAN response to a field in VASP, with no result, 2 runs: 8,132 to 12,681 s each on 16 vCPUs (AMD EPYC).", "r²SCAN+rVV10 elastic constants in VASP, 6 runs (100 atoms): 1,230 to 1,555 s each on 16 vCPUs (AMD EPYC, Intel Xeon).", "HSE06 levels in VASP, 4 runs (100 atoms): 163 to 272 s each on 16 vCPUs (AMD EPYC).", "r²SCAN optical spectrum in VASP, 4 runs (100 atoms): 901 to 1,140 s each on 16 vCPUs (AMD EPYC).", "r²SCAN response to a field in VASP, 2 runs (100 atoms): 3,683 to 4,173 s each on 16 vCPUs (AMD EPYC).", "r²SCAN+rVV10 force constants in VASP, 2 runs (100 atoms): 810 to 1,158 s each on 16 vCPUs (AMD EPYC)."]}